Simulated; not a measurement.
{"formula": "Pt5ZnBi", "space_group": "P4/mmm", "property": "orbital make-up of the electronic states", "method": {"name": "r²SCAN, with Löwdin's projections of the states", "program": "our DFT code", "known_error": "In our tests on 61 crystals, our DFT code and VASP agreed within 0.05 eV on a centre and 1 point on a share nine times in ten, but another choice of orbitals often changes a share by 10 to 60% of itself, and typically moves a centre by 0.1 eV, or by 0.3 for an early metal's d and 0.7 for a metal's p."}, "notes": ["Our DFT code projects the states on free atoms' orbitals, made orthogonal by Löwdin's method, and our own script averages over energy, so counts and shares are approximate.", "A shell's centre is the mean energy of the middle 80% of its filled states, over all its element's atoms, and its marks are the means around their 10% and 90% points. Its count includes its share of the bonds, so a formally empty shell has one too.", "In our tests against measurement (in arXiv:1505.05245 and arXiv:2007.11150), r²SCAN put the d states of Zn and Cd 1.6 to 3.2 eV too high.", "Energies are from the Fermi level, and states are counted down to −12 eV, or −17 for Zn 3d, Bi 6s and Bi 6p. A shell may have gaps between its marks, so its centre is a mean and needn't be a level. Weight in a distant band can pull a mark far out, and the centre too.", "Densities of states are of both spins, and are converged to about 5%, except beside narrow peaks and in dips. Those at the Fermi level are averaged over about 0.1 eV, so beside a steep edge they take in its tail.", "The rest of the states lies in shells that aren't named, such as most elements' outer s, or in no orbital, as between the atoms. Most metals' empty p shells aren't projected on, so their neighbours' counts and shares take in part of that weight.", "These states are calculated without spin–orbit coupling, which would split Bi 6p and Pt 5d."], "values": {"filled_shells": {"Pt 5d": {"electrons_per_atom": 9.1, "centre_eV": -3.14, "lower_mark_eV": -5.6, "upper_mark_eV": -1.0}, "Zn 3d": {"electrons_per_atom": 10.0, "centre_eV": -7.15, "lower_mark_eV": -7.4, "upper_mark_eV": -5.9}, "Bi 6s": {"electrons_per_atom": 1.7, "centre_eV": -11.57, "lower_mark_eV": -12.6, "upper_mark_eV": -4.8}, "Bi 6p": {"electrons_per_atom": 3.2, "centre_eV": -4.01, "lower_mark_eV": -6.8, "upper_mark_eV": -0.8}}, "states_at_the_fermi_level_per_eV_per_atom": 0.48, "mean_states_per_eV_per_atom_in_ranges_from_the_fermi_level": {"−1.5 to 0 eV": 0.91, "−0.3 to 0 eV": 0.59, "0 to 0.3 eV": 0.35, "0 to 1.5 eV": 0.36}, "shares_at_the_fermi_level_percent": {"Pt 5d": 76, "Bi 6p": 9, "Bi 6s": 1, "the rest": 14}, "states_at_the_fermi_level_per_eV_per_atom_of_its_element": {"Pt 5d": 0.51, "Zn 3d": 0.009, "Bi 6s": 0.025, "Bi 6p": 0.29}}, "structure": {"cell": {"a": 3.926, "c": 7.886}, "sites": [["Pt", "1a", 0, 0, 0], ["Pt", "4i", 0, 0.5, 0.2435], ["Zn", "1c", 0.5, 0.5, 0], ["Bi", "1b", 0, 0, 0.5]], "relaxed_in": "r²SCAN", "starting_structure": "a calculated one from the Alexandria database"}, "ground_state": {"method": "r²SCAN", "program": "our DFT code", "energy_above_hull_meV_per_atom": 53, "magnetic_order": "none"}, "notes_on_the_results": {"notes": ["Within 1.5 eV of the Fermi level the density of states, per eV and atom and averaged over about 0.1 eV, is highest (1.65) at the lower end of that range. Within 1.5 eV of the Fermi level it is lowest (0.29) at +0.25 eV."]}, "run_times": {"this_property": ["Our DFT code, r²SCAN single point with density of states (7 atoms, 405 k-points, 2,601-point k-mesh for the density of states): 38 s on 4 vCPUs (AMD EPYC)."]}}